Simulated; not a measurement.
{"formula": "BaHo2S4", "space_group": "Pnma", "property": "Bader charges", "method": {"name": "r²SCAN+rVV10, with Bader's analysis of the density", "program": "our DFT code", "known_error": "In our tests on ten compounds of lanthanides with 4f in the core, our DFT code's charge on the lanthanide was 0.03 to 0.08 e higher than VASP's, and no other element's differed by more."}, "notes": ["A Bader charge is not an oxidation state: in a salt it's usually smaller, and in an alloy it also counts how the atoms share the space.", "Our own script averages the atoms' charges, and gives any maximum of the density on a bond between two like atoms of a non-metal or metalloid to those atoms.", "The remaining notes are on the crystal's structure and ground state.", "Ho is calculated as trivalent, with its 4f electrons held in the core, so their moment and levels are left out. Its PAW file is pslibrary's, regenerated with an added f projector that was set by agreement with VASP.", "The gap in r²SCAN+rVV10 is usually too narrow, but the 4f levels that are left out, above all Pr's and Tb's, can really lie inside a wide gap, and make the real one narrower still."], "values": {"mean_charges_e": {"Ba": 1.48, "Ho": 1.98, "S": -1.36}, "mean_basin_volumes_Å3": {"Ba": 25.5, "Ho": 15.3, "S": 29.9}}, "structure": {"cell": {"a": 12.178, "b": 4.003, "c": 14.414}, "sites": [["Ba", "4c", 0.2423, 0.25, 0.1622], ["Ho", "4c", 0.0673, 0.25, 0.3918], ["Ho", "4c", 0.0787, 0.25, 0.8985], ["S", "4c", 0.0815, 0.25, 0.5771], ["S", "4c", 0.2925, 0.25, 0.8378], ["S", "4c", 0.3756, 0.25, 0.5232], ["S", "4c", 0.4778, 0.25, 0.2829]], "relaxed_in": "r²SCAN+rVV10", "starting_structure": "a calculated one from the Materials Project"}, "ground_state": {"method": "r²SCAN+rVV10", "program": "our DFT code", "energy_above_hull_meV_per_atom": 0, "magnetic_order_without_4f_moments": "none"}, "run_times": {"this_property": ["Our DFT code, r²SCAN+rVV10 single point with Bader charges (28 atoms, 81 k-points): 30 s on 16 vCPUs (AMD EPYC)."]}}